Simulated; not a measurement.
{"layers_of": "CH2CHCHCH2", "formula": "C4H6", "series": "Only the coverage changes.", "face": "Ir(211)", "about": "Part of a network of reactions for the thermal atomic layer deposition of Ir on itself. The slab was cut from the crystal at rev-vdW-DF2's lattice (a = 3.859 Å), and is 8.5 Å thick, with its lowest 50% of atoms held. It has (111) terraces three atoms wide, between (100) steps. In rev-vdW-DF2's tests of this slab with Cl, CO and an adatom, a finer k-mesh than the energies' moved an energy of adsorption by up to 0.008 eV (0.4%), a wider cell (where the site was the same) by 0.009 eV (0.5%), and more held layers by 0.02 eV (1.2%), where the percentages are of those energies' mean size.", "method": "Plane-wave PAW DFT in our DFT code. rev-vdW-DF2 made the structures and vibrations, from starts that learned potentials proposed, and r²SCAN+rVV10, optB88-vdW and RPBE are single points on those structures. optB88-vdW is close kin to rev-vdW-DF2, so their agreement shows little. RPBE has no dispersion, so it binds large fragments too weakly, to the slab and to each other. A star marks what is adsorbed. Energies are electronic, with no zero-point energy unless they say so. PET-MAD ran with D3 dispersion. The slab is Ir72, with its lowest 36 atoms held, in a cell of 1.09 nm² by 27.5 Å, with a dipole correction. Its k-mesh is 2×2 shifted for structures and 3×3 shifted for energies, which are extrapolated from a Gaussian smearing of 0.2 eV. Each energy had a search for lower electronic states. rev-vdW-DF2's also tested for a magnet, and the other methods have spin only where it found one. Each layer is the lowest that was found with every copy whole and touching the slab, and with no atom of the slab over about 1.8 Å from its site. It has to repeat with the cell, so an order that doesn't fit is missed. Copies may not come within bonding distance, of about 1.25 single bonds, except by metal, Si or B atoms, or as bare P. Nothing here tests a layer against breaking up, or against a compound of the film.", "known_errors": ["Against 9 binding energies of H, O and small molecules on Ru, Rh and Ir, derived from measurements, the mean absolute error was 0.33 eV (29% of the mean size) in rev-vdW-DF2, 0.49 (43%) in r²SCAN+rVV10, 0.33 (29%) in optB88-vdW and 0.29 (25%) in RPBE. In rev-vdW-DF2, all of them were too strong. RPBE's error is mostly that of NH₃ and two alkanes, which it binds too weakly or not at all. In rev-vdW-DF2, 7 differences between them of over 0.2 eV (0.61 on average) were 25% off, and 100% had the right sign. So rev-vdW-DF2 missed our pass mark (0.2 eV and 25%, with differences under 50% off and 85% right in sign). Trends between faces are barely tested. No measured case had a halogen, a precursor or a large ligand, or was on Mo or a compound.", "Against the 7 densest layers seen in vacuum on Ru and Rh, the mean absolute error was 0.10 of a layer (17% of the mean size) in rev-vdW-DF2, 0.14 (23%) in r²SCAN+rVV10, 0.10 (17%) in optB88-vdW and 0.08 (14%) in RPBE. Ours end where one more molecule binds by under 30 kT, partly at assumed temperatures, and Cl's and Br's were 56% and 31% too dense in rev-vdW-DF2, though slow sticking may limit the measured ones. Against 2 measured falls of binding with coverage on Ru, the mean absolute error was 0.18 eV (41% of the mean size) in rev-vdW-DF2, 0.15 (34%) in r²SCAN+rVV10, 0.18 (40%) in optB88-vdW and 0.07 (16%) in RPBE. So rev-vdW-DF2 met our pass mark (20% in the layers, and 0.2 eV and 50% in the falls). No measured case was of a large ligand, or on Mo or a compound.", "For 42 random fragments and faces, a search twice as long from another seed differed by 0.010 eV a copy on average over 216 counts (4% of their mean change with coverage), and 0.24 at worst, where no atom of the slab had moved by over 0.8 Å. Where one had, it was 0.037 eV a copy on average over 69 counts (11% of their mean change with coverage), and 0.23 at worst.", "In 54 random cases with no spin in the narrower cells, VASP's r²SCAN+rVV10 gave the changes in a copy's mean energy with coverage within 0.011 eV of this program's on average (2.4% of their mean size), and 0.05 eV at worst."], "search": "At each count the learned potential PET-MAD began 48 to 112 relaxations, of ordered and random arrangements and of changes to the lowest. Another learned potential also ranked the lowest, with short anneals. DFT relaxed up to 5 of each count, and a lower one may exist.", "reaction": "CH2CHCHCH2(g) → CH2CHCHCH2*", "how_to_read": "A further copy's energy is the mean for those added since the row before. Structures have z from the clean slab's highest atom, and leave out H. Distances between copies leave out H.", "clean_face_in_rev-vdW-DF2": {"sides_Å": [[10.57, 0.0], [-2.11, 10.35]], "repeats_of_its_smallest_cell": 6, "work_function_eV": 5.53, "highest_atoms_Å": "Ir 5.99 0.87 -2.24; Ir 5.99 9.50 -2.24; Ir 3.88 2.59 -2.25; Ir 8.11 7.77 -2.24; Ir -0.35 6.05 -2.25; Ir 1.77 4.32 -2.24; Ir 0.00 8.63 -1.35; Ir 2.11 6.90 -1.35; Ir 0.00 0.00 -1.35; Ir 4.23 5.18 -1.35; Ir 6.34 3.45 -1.35; Ir 8.45 1.72 -1.35; Ir 2.45 9.48 -0.72; Ir 4.57 7.75 -0.72; Ir 2.45 0.85 -0.72; Ir 6.68 6.03 -0.72; Ir 8.79 4.30 -0.72; Ir 0.34 2.57 -0.72; Ir 4.87 1.65 0.00; Ir 6.98 -0.08 0.00; Ir 2.76 3.38 0.00; Ir 6.98 8.55 0.00; Ir -1.47 6.83 0.00; Ir 0.64 5.10 0.00"}, "layers": [{"copies": 1, "per_nm²": 0.9, "each_further_copy_eV": {"rev-vdW-DF2": -3.38, "r²SCAN+rVV10": -3.8, "optB88-vdW": -3.26, "RPBE": -2.25, "range": "1.55 eV, 49% of their mean size (0.54 eV without RPBE)", "signs": "agree"}, "in_rev-vdW-DF2": {"copies_by_their_bonds": {"C to 1 Ir (×4)": 1}, "bonds_to_the_slab_Å": {"C–Ir": "2.15 to 2.17"}, "mean_bader_charge_e": -0.15, "work_function_eV": 4.85, "largest_move_of_a_slab_atom_Å": 0.09, "structure_Å": "C 4.62 2.54 2.03; C 3.25 3.11 2.12; C 2.96 4.50 1.87; C 1.62 5.12 2.00"}}, {"copies": 2, "per_nm²": 1.8, "each_further_copy_eV": {"rev-vdW-DF2": -3.28, "r²SCAN+rVV10": -3.7, "optB88-vdW": -3.17, "RPBE": -2.11, "range": "1.59 eV, 52% of their mean size (0.53 eV without RPBE)", "signs": "agree"}, "mean_of_all_copies_eV": {"rev-vdW-DF2": -3.33, "r²SCAN+rVV10": -3.75, "optB88-vdW": -3.21, "RPBE": -2.18}, "in_rev-vdW-DF2": {"copies_by_their_bonds": {"C to 1 Ir (×4)": 2}, "bonds_to_the_slab_Å": {"C–Ir": "2.15 to 2.18"}, "to_the_nearest_other_copy_Å": "4.23", "mean_bader_charge_e": -0.21, "work_function_eV": 4.39, "largest_move_of_a_slab_atom_Å": 0.09, "structure_Å": "C 8.87 7.73 2.03; C 7.50 8.31 2.12; C 7.21 9.69 1.87; C 5.87 10.31 2.00; C 4.64 2.56 2.03; C 3.27 3.13 2.12; C 2.98 4.51 1.87; C 1.64 5.14 2.00"}}, {"copies": 3, "per_nm²": 2.7, "each_further_copy_eV": {"rev-vdW-DF2": -2.07, "r²SCAN+rVV10": -2.45, "optB88-vdW": -1.98, "RPBE": -0.45, "range": "2.00 eV, 115% of their mean size (0.47 eV without RPBE)", "signs": "agree"}, "mean_of_all_copies_eV": {"rev-vdW-DF2": -2.91, "r²SCAN+rVV10": -3.32, "optB88-vdW": -2.8, "RPBE": -1.61}, "in_rev-vdW-DF2": {"copies_by_their_bonds": {"C to 1 Ir (×4)": 3}, "bonds_to_the_slab_Å": {"C–Ir": "2.09 to 2.30"}, "to_the_nearest_other_copy_Å": "3.30 to 3.49", "mean_bader_charge_e": -0.25, "work_function_eV": 4.21, "largest_move_of_a_slab_atom_Å": 0.15, "structure_Å": "C 6.47 6.07 1.54; C 6.51 7.51 1.91; C 7.72 8.26 2.10; C 9.05 7.60 2.01; C 4.33 -0.88 1.52; C 4.46 0.56 1.93; C 5.72 1.21 2.12; C 7.00 0.49 2.04; C 3.03 3.51 2.23; C 2.69 4.86 1.91; C 1.35 5.42 2.05; C 0.20 4.57 2.11"}}, {"copies": 4, "per_nm²": 3.7, "each_further_copy_eV": {"rev-vdW-DF2": -1.02, "r²SCAN+rVV10": -1.39, "optB88-vdW": -0.9, "RPBE": 1.15, "range": "2.54 eV, 228% of their mean size (0.49 eV without RPBE)", "signs": "differ, but only by RPBE's"}, "mean_of_all_copies_eV": {"rev-vdW-DF2": -2.44, "r²SCAN+rVV10": -2.83, "optB88-vdW": -2.33, "RPBE": -0.92}, "in_rev-vdW-DF2": {"copies_by_their_bonds": {"C to 1 Ir (×4)": 4}, "bonds_to_the_slab_Å": {"C–Ir": "2.10 to 2.34"}, "to_the_nearest_other_copy_Å": "3.12 to 3.32", "mean_bader_charge_e": -0.27, "work_function_eV": 4.06, "largest_move_of_a_slab_atom_Å": 0.24, "structure_Å": "C 6.77 4.90 1.31; C 8.17 4.42 1.46; C 8.61 3.09 1.19; C 9.98 2.54 1.36; C 5.11 10.42 2.10; C 6.22 9.47 2.12; C 6.01 8.07 1.94; C 4.68 7.53 1.53; C 2.43 0.60 1.49; C 3.86 0.82 1.86; C 4.41 2.11 2.14; C 3.54 3.30 2.06; C -1.47 7.67 2.18; C -0.12 7.37 1.86; C 0.49 6.09 2.13; C 1.87 5.93 1.86"}}, {"copies": 5, "per_nm²": 4.6, "each_further_copy_eV": {"rev-vdW-DF2": 1.84, "r²SCAN+rVV10": 1.68, "optB88-vdW": 1.9, "RPBE": 3.48, "range": "1.80 eV, 81% of their mean size (0.22 eV without RPBE)", "signs": "agree"}, "mean_of_all_copies_eV": {"rev-vdW-DF2": -1.58, "r²SCAN+rVV10": -1.93, "optB88-vdW": -1.48, "RPBE": -0.04}, "in_rev-vdW-DF2": {"copies_by_their_bonds": {"C to 1 Ir (×2)": 2, "C to 1 Ir (×4)": 2, "C to 1 Ir (×3); C to 2 Ir; H to 1 Ir": 1}, "bonds_to_the_slab_Å": {"C–Ir": "2.09 to 2.40", "H–Ir": "1.80"}, "to_the_nearest_other_copy_Å": "2.62 to 3.13", "mean_bader_charge_e": -0.26, "work_function_eV": 4.1, "largest_move_of_a_slab_atom_Å": 0.24, "structure_Å": "C 4.88 6.73 3.60; C 5.34 7.76 2.87; C 6.65 7.77 2.24; C 7.48 8.93 2.19; C 1.90 2.91 2.00; C 0.60 2.33 1.62; C 0.55 0.98 1.23; C 1.75 0.16 1.19; C 2.23 8.56 1.13; C 2.75 7.23 0.71; C 2.38 5.99 1.43; C 3.45 4.96 1.47; C 6.51 3.61 1.03; C 5.59 2.68 1.73; C 6.00 1.35 2.07; C 7.35 0.85 1.94; C -0.76 6.83 2.05; C -0.27 5.44 2.26; C -1.38 4.62 2.77; C -1.35 3.78 3.82"}}, {"copies": 6, "per_nm²": 5.5, "each_further_copy_eV": {"rev-vdW-DF2": 2.71, "r²SCAN+rVV10": 2.45, "optB88-vdW": 2.82, "RPBE": 4.39, "range": "1.94 eV, 63% of their mean size (0.37 eV without RPBE)", "signs": "agree"}, "mean_of_all_copies_eV": {"rev-vdW-DF2": -0.87, "r²SCAN+rVV10": -1.2, "optB88-vdW": -0.77, "RPBE": 0.7}, "in_rev-vdW-DF2": {"copies_by_their_bonds": {"C to 1 Ir (×2)": 3, "C to 1 Ir (×4)": 3}, "bonds_to_the_slab_Å": {"C–Ir": "2.08 to 2.37"}, "to_the_nearest_other_copy_Å": "2.97 to 3.12", "mean_bader_charge_e": -0.23, "work_function_eV": 3.85, "largest_move_of_a_slab_atom_Å": 0.22, "structure_Å": "C 5.72 10.41 2.21; C 4.44 11.02 2.43; C 3.46 10.51 3.39; C 3.64 9.55 4.31; C 9.95 6.96 2.21; C 8.67 7.56 2.43; C 7.68 7.06 3.39; C 7.86 6.10 4.31; C 3.61 3.51 2.21; C 2.33 4.11 2.43; C 1.34 3.61 3.39; C 1.52 2.65 4.31; C -0.14 1.70 1.10; C 0.10 0.28 0.82; C 1.46 -0.16 1.07; C 2.45 0.68 1.61; C 1.98 8.60 1.10; C 2.21 7.18 0.82; C 3.57 6.74 1.07; C 4.56 7.58 1.61; C 6.20 5.15 1.10; C 6.44 3.73 0.82; C 7.80 3.29 1.07; C 8.79 4.13 1.61"}}], "denser_layers": "The search stopped once further copies bound over 3.5 eV more weakly than a lone one on PET-MAD. Beyond 4 in the cell further copies are unbound against CH2CHCHCH2(g) in every method, so those rows are forced packings. A real layer may saturate well before that.", "whether_the_methods_agree_on_further_copies": {"margin_eV": 0.05, "on_each_member's_sign": {"agree": 5, "disagree": 1}, "on_each_pair's_order": {"agree": 15, "disagree": 0}}, "run_times": ["a search for a fragment's layers with the learned potential PET-MAD (132 atoms): 2,698 s on 16 vCPUs (AMD EPYC).", "anneals by molecular dynamics, and relaxations with a learned potential, and not DFT, 6 runs (82 to 132 atoms): 102 to 115 s each on one shared H100.", "relaxations with a learned potential, and not DFT, 6 runs (82 to 132 atoms): 1 to 5 s each on one shared H100.", "rev-vdW-DF2 relaxation of a slab in our DFT code, 26 runs (72 to 132 atoms): 37 to 405 s each on 16 vCPUs (AMD EPYC).", "rev-vdW-DF2 single point on a slab in our DFT code, with a search for lower electronic states, 8 runs (72 to 132 atoms): 43 to 577 s each on 16 vCPUs (AMD EPYC).", "r²SCAN+rVV10 single point on a slab in our DFT code, with a search for lower electronic states, 7 runs (72 to 132 atoms): 207 to 362 s each on 16 vCPUs (AMD EPYC).", "optB88-vdW single point on a slab in our DFT code, with a search for lower electronic states, 7 runs (72 to 132 atoms): 64 to 100 s each on 16 vCPUs (AMD EPYC).", "RPBE single point on a slab in our DFT code, with a search for lower electronic states, 7 runs (72 to 132 atoms): 44 to 92 s each on 16 vCPUs (AMD EPYC)."]}